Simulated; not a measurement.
{"formula": "SrIr2SnSb", "space_group": "P4/nmm", "property": "Mössbauer parameters", "of": {"nucleus": "121Sb"}, "method": {"name": "r²SCAN", "program": "dft", "known_error": "In our tests its isomer shifts missed 16 measured ones by 0.5 mm/s on average, and its quadrupole couplings missed 83 measured ones of various elements, three of them Sb's, by 10% in the median."}, "notes": ["The parameters are for atoms at rest. Velocities are for the γ ray of 37.13 keV. The coupling is eQVzz, for the ground level's tabulated quadrupole moment Q of −543 mb (Stone, IAEA, INDC(NDS)-0833, 2021).", "The isomer shift is against InSb, from the density at the nucleus by a straight line that is fitted to the measured shifts of 16 sites. In our tests that line put InSb itself at +0.47 mm/s, and not at zero. How well it ranks similar crystals hasn't been tested.", "Spin–orbit coupling is left out, which can move the gradients at and beside Ir, Sn and Sb. In our tests it moved some heavy elements' by next to nothing, and Bi's in Bi₂Se₃ by over half."], "structure": {"origin_choice": 2, "cell": {"a": 4.441, "c": 11.115}, "sites": [["Sr", "2c", 0.25, 0.25, 0.2495], ["Ir", "2a", 0.75, 0.25, 0], ["Ir", "2c", 0.25, 0.25, 0.6343], ["Sn", "2b", 0.75, 0.25, 0.5], ["Sb", "2c", 0.25, 0.25, 0.8684]], "relaxed_in": "r²SCAN", "starting_structure": "a calculated one from the Open Quantum Materials Database"}, "values": {"sites": {"Sb": {"isomer_shift_mm_per_s": 2.32, "quadrupole_coupling_mm_per_s": 3.55, "Vzz_1e21_V_per_m2": -8.11, "asymmetry": 0, "Vzz_axis": "along c (towards a neighbouring Ir)"}}}, "ground_state": {"method": "r²SCAN", "program": "dft", "energy_above_hull_meV_per_atom": 17, "magnetic_order": "none"}, "notes_on_the_results": {"notes": ["By Löwdin's projections, Sb's valence shell holds 1.47 s and 3.37 p electrons, of which the p orbital along the axis of Vzz holds 1.13 electrons, and the two across it 1.12 each on average. These counts move charge from anions to cations, so they compare only between sites with like neighbours, and to about 0.03 electron. In our tests an imbalance of under 0.2 electron followed the gradient poorly. In a few test crystals an s electron was worth about −19 mm/s of shift, and a p electron +1."]}, "run_times": {"this_property": ["r²SCAN single point with electric field gradients (10 atoms, 1,690 k-points): 18 s on 16 vCPUs (AMD EPYC).", "r²SCAN single point with electric field gradients (10 atoms, 784 k-points): 33 s on 4 vCPUs (AMD EPYC).", "r²SCAN single point (10 atoms, 384 k-points): 30 s on 4 vCPUs (AMD EPYC).", "Together these used 9.0 vCPU-minutes."]}}